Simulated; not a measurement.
{"formula": "BaGd2CuO5", "space_group": "Pnma", "property": "relaxed structure and ground state", "method": {"name": "HSEsol", "program": "dft", "in_general": "The crystal is relaxed with density functional theory in a plane-wave PAW code, using HSEsol, a hybrid of PBEsol with a quarter of exact exchange at short range, with spin. DFT starts from a learned potential's guess (PET-MAD or PET-OMat) where that lies near the starting structure, and from the starting structure too where the guess goes far. A few collinear magnetic orders are tried wherever a moment survives, and the relaxation keeps the starting symmetry unless such an order lowers it. All this is at 0 K, for perfectly ordered crystals, without zero-point energy, spin–orbit coupling, a Hubbard U or long-range dispersion forces. Here r²SCAN relaxes each crystal first and searches its magnetic orders. HSEsol then relaxes it again on a coarser k-mesh, and its energy is corrected to the usual mesh by the change that r²SCAN shows between the two. In HSE06, where we tested it, that leaves an error of about 2 meV per atom in an insulator, and up to 20 in a metal. Where both functionals give a crystal no moments and a gap of over 0.15 eV, and r²SCAN shows that the coarser mesh displaces its structure, that is corrected in the same way.", "caveats": ["HSEsol keeps HSE06's screening length, which HSE06's authors chose partly by its agreement with 13 solids' measured band gaps, and this crystal may have been among them."]}, "structure": {"cell": {"a": 12.174, "b": 5.66, "c": 7.16}, "sites": [["Ba", "4c", 0.0945, 0.25, 0.0689], ["Gd", "4c", 0.2114, 0.25, 0.6143], ["Gd", "4c", 0.4259, 0.25, 0.8949], ["Cu", "4c", 0.34, 0.25, 0.2854], ["O", "4c", 0.4014, 0.25, 0.5762], ["O", "8d", 0.0674, 0.5098, 0.6674], ["O", "8d", 0.2276, 0.0072, 0.3514]], "relaxed_in": "HSEsol", "starting_structure": "a calculated one from the Materials Project", "before_relaxation": {"space_group": "Pnma", "cell": {"a": 12.377, "b": 5.767, "c": 7.337}, "sites": [["Ba", "4c", 0.0938, 0.25, 0.0722], ["Gd", "4c", 0.2124, 0.25, 0.6149], ["Gd", "4c", 0.4259, 0.25, 0.8962], ["Cu", "4c", 0.339, 0.25, 0.2835], ["O", "4c", 0.4001, 0.25, 0.5825], ["O", "8d", 0.0673, 0.5079, 0.6662], ["O", "8d", 0.2276, 0.0059, 0.3545]]}}, "values": {"volume_Å3_per_atom": 13.71, "density_g_per_cm3": 8.01, "formation_energy_eV_per_atom": -2.842, "band_gap_eV": 3.56, "least_direct_gap_eV": 3.67, "magnetic_order": "antiferromagnetic", "net_spin_moment_μB_per_formula_unit": 0.0, "largest_atomic_spin_moment_μB": 6.87}, "notes_on_the_results": {"notes": ["Relaxed BaGd₂CuO₅: space group Pnma, 36 atoms in the primitive cell, 13.71 Å³ per atom, 8.01 g/cm³", "Neighbours: Ba has 11 O at 2.57 to 3.25 Å. Gd1 has 7 O at 2.32 to 2.36 Å. Gd2 has 7 O at 2.30 to 2.39 Å and 1 Cu at 2.99 Å. Cu has 5 O (2 at 1.96, 2 at 2.00 and 1 at 2.21 Å) and 2 Gd at 2.83 and 2.99 Å [CuO₅ square pyramid]. O1 has 1 Cu at 2.21 Å, 2 Gd at 2.30 and 2.33 Å and 3 Ba (1 at 2.57 and 2 at 2.83 Å). O2 and O3 have 1 Cu at 1.96 to 2.00 Å, 3 Gd at 2.31 to 2.39 Å and 2 Ba at 2.93 to 3.25 Å. The shortest Ba–Cu distance is 3.27 Å, Gd–Gd 3.29 Å, Ba–Gd 3.55 Å and Ba–Ba 3.78 Å.", "Formation energy: −2.842 eV per atom, from bcc Ba (space group Im-3m), ferromagnetic hcp Gd (space group P6_3/mmc), fcc Cu (space group Fm-3m) and O₂ molecules.", "Magnetism: antiferromagnetic, with no net moment. Cu spins are parallel out to 5.66 Å, and opposed in all of the Cu–Cu pairs at 5.71 Å and in all at 6.11 Å. Gd spins are opposed in all of the Gd1–Gd2 pairs at 3.29 Å and in none at 3.48 Å. The moments within atomic spheres, whose radii are about 0.4 of each atom's shortest bond and so grow with it, are Gd1 ±6.87, Gd2 ±6.87, Cu ±0.70, O2 ±0.08, O3 ±0.08 μB. r²SCAN searched the magnetic orders from 64 collinear starts. HSEsol ran two states with opposed spins, and at least the lowest was then relaxed in it, as were parallel spins. In HSEsol it lies 4.6 meV per Gd or Cu atom below them. In r²SCAN itself, the best order with opposed spins lies 8.4 meV per Gd or Cu atom below parallel spins.", "r²SCAN had relaxed the crystal to 14.13 Å³ per atom.", "Band gap (HSEsol): 3.56 eV, indirect, from the zone-boundary point k = (0.5, 0, 0) to a point near k = (0.5, 0.4, 0). The least direct gap is 3.67 eV, at a point near k = (0.49, 0.35, 0). On this structure r²SCAN's gap is 1.56 eV, from the zone-boundary point k = (0.5, 0, 0.5) to a point near k = (0.5, 0.4, 0), and its least direct gap is 1.67 eV. Here k is in the reciprocal axes of the conventional cell."]}, "run_times": {"this_calculation": ["The learned potential PET-OMat, first guess at the structure, which DFT may not use (36 atoms): 17 s on 4 vCPUs (AMD EPYC).", "r²SCAN single point, 4 runs (36 atoms, spin-polarised): from 47 s to 73 s (both of those: 18 k-points) on 4 vCPUs, summing to 3.7 min.", "r²SCAN single point, 75 runs (spin-polarised): from 11 s (36 atoms, 24 k-points, light settings) to 2.4 min (36 atoms, 96 k-points) on 16 vCPUs, summing to 53 min.", "r²SCAN relaxation (36 atoms, 40 k-points, spin-polarised, 5 steps): 63 s on 16 vCPUs (Intel Xeon).", "HSEsol single point, 4 runs (36 atoms, 18 k-points, spin-polarised): 6.0 to 12 min each on 32 vCPUs, summing to 33 min.", "PBEsol+U single point, 4 runs (36 atoms, 6 k-points, spin-polarised): 18 to 34 s each on 4 vCPUs (Intel Xeon), summing to 1.7 min.", "PBEsol+U search for the lowest filling of the orbitals, 2 runs (36 atoms, 6 k-points, spin-polarised, light settings): 2.1 to 2.8 min each on 4 vCPUs (Intel Xeon).", "HSEsol relaxation, 3 runs (36 atoms, 18 k-points, spin-polarised, 7 steps): 29 to 48 min each on 32 vCPUs, summing to 1.8 h.", "r²SCAN single point with band energies, 3 runs (36 atoms, 80 k-points, spin-polarised): from 96 s (bands at 59 k-points) to 2.1 min (bands at 72 k-points) on 16 vCPUs, summing to 5.6 min.", "HSEsol single point with band energies (36 atoms, 18 k-points, bands at 8 k-points, spin-polarised): 22 min on 32 vCPUs (Intel Xeon).", "Together these used 104 vCPU-hours."]}}